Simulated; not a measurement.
{"formula": "Sr5Ag2O8", "space_group": "I4/mmm", "property": "electronic permittivity and Born charges", "method": {"name": "HSE06 perturbation theory, with the ions held, on the structure from r²SCAN", "program": "dft", "known_error": "In our tests of HSE06 on 19 crystals without moments, the electronic permittivity was typically 2% from the measured one, and at worst 35% too low."}, "notes": ["The indices and the reflectance, at normal incidence, hold well below the gap and above the vibrations, and the polarisability is by Clausius and Mossotti's relation. A single permittivity is a mean over directions, and the single index and the reflectance follow from the mean electronic permittivity. The principal indices are listed lowest first, and the birefringence is their spread.", "Tensors have x along a and y in the plane of a and b, and a Born tensor is that of the atom at its site's listed position, with a row for each direction of the field. An element's sites are numbered in the structure's order.", "The structure's stability wasn't tested in HSE06.", "The remaining notes are on the crystal's structure and ground state.", "In our tests on oxides and fluorides of Cu or Ag that is beyond divalent, the gap in r²SCAN was typically 45 to 65% narrower than HSE06's, which may itself be too wide."], "caution": "Some of these results are doubtful; see the notes after them.", "values": {"electronic_permittivity": 4.25, "refractive_index": 2.06, "principal_refractive_indices": [1.862, 2.155, 2.155], "birefringence": 0.293, "reflectance_below_the_gap": 0.12, "electronic_polarisability_Å3_per_formula_unit": 27.9, "electronic_permittivity_tensor": [[4.64, 0, 0], [0, 4.64, 0], [0, 0, 3.47]], "born_charges_e": [{"site": "Ag", "mean": 1.46, "tensor": [[2.0, 0, 0], [0, 2.0, 0], [0, 0, 0.38]]}, {"site": "Sr1", "mean": 3.24, "tensor": [[3.63, 0, 0], [0, 3.63, 0], [0, 0, 2.47]]}, {"site": "Sr2", "mean": 2.48, "tensor": [[2.37, -1.1, 0], [-1.1, 2.37, 0], [0, 0, 2.7]]}, {"site": "O", "mean": -2.01, "tensor": [[-1.64, 0, 0], [0, -2.63, -0.14], [0, -0.1, -1.75]]}]}, "structure": {"cell": {"a": 8.317, "c": 6.498}, "sites": [["Ag", "4d", 0, 0.5, 0.25], ["Sr", "2a", 0, 0, 0], ["Sr", "8h", 0.2772, 0.2772, 0], ["O", "16n", 0, 0.2573, 0.238]], "relaxed_in": "r²SCAN", "starting_structure": "a calculated one, made by putting other elements into a structure from the Materials Project or the Crystallography Open Database and relaxing it with the learned potential PET-OMat"}, "ground_state": {"method": "r²SCAN", "program": "dft", "energy_above_hull_meV_per_atom": 0, "magnetic_order": "none"}, "notes_on_the_results": {"notes": ["Where the gap without exact exchange is narrow or closed, as it is here, HSE06's electronic permittivity can be far off."]}, "run_times": {"this_property": ["HSE06 single point (15 atoms, 32 k-points): 17 s on 16 vCPUs (Intel Xeon).", "HSE06 DFPT permittivity and Born charges with their ground state (15 atoms, 32 k-points, further k-points of its own for the field's response): 2.6 min on 16 vCPUs (Intel Xeon).", "Together these used 46 vCPU-minutes."]}}